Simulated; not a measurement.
{"series": "V in Ge", "what_changes": "the dopant's concentration, and with it the shape of its ordered array", "about": "These values are gathered from the members' own records, and the series may have further members that aren't given here. A pair of members is compared in the methods that have both. The methods disagree on it if two put it in opposite orders, each by more than any stated margin, and it's otherwise too close to tell if one is within that margin. Signs are counted likewise. A percentage is null where the mean size is within the margin. Agreement between methods doesn't show that they're right.", "quantities": [{"quantity": "free electrons for each dopant, with holes negative", "methods_and_checks": ["Plane-wave PAW calculations in VASP 6.6.1 (our patched build) of ordered supercells with the undoped lattice, on r²SCAN's structures (with rVV10 in a layered host), with no spin–orbit coupling. Our own script unfolds their bands onto the host's."], "members": [{"member": "0.781% of the Ge sites (3.4×10²⁰ cm⁻³)", "note": "In r²SCAN, TASK and LAK it has a moment. In r²SCAN and TASK the undoped host has a valley further into the gap than the edge that is followed.", "r²SCAN": -1.0, "TASK": -1.0, "LAK": -1.0}, {"member": "1.56% of the Ge sites (6.8×10²⁰ cm⁻³)", "note": "In HSE06, r²SCAN, TASK and LAK it has a moment. In HSE06, r²SCAN and TASK the undoped host has a valley further into the gap than the edge that is followed.", "HSE06": -1.0, "r²SCAN": -1.0, "TASK": -1.0, "LAK": -1.0}, {"member": "3.12% of the Ge sites (1.4×10²¹ cm⁻³)", "note": "In HSE06, r²SCAN, TASK and LAK it has a moment. In TASK a band edge isn't well defined. In HSE06, r²SCAN and TASK the undoped host has a valley further into the gap than the edge that is followed. In LAK it mixes so much with the band that its mass is rough.", "HSE06": -1.0, "r²SCAN": -1.0, "TASK": -1.0, "LAK": -1.0}], "agreement": {"margin": 0.15, "all methods": {"on_each_member's_sign": {"agree": 3, "disagree": 0}, "on_each_pair's_order": {"agree": 0, "disagree": 0, "too_close_to_tell": 3}}, "TASK against r²SCAN": {"on_each_member's_sign": {"agree": 3, "disagree": 0}, "on_each_pair's_order": {"agree": 0, "disagree": 0, "too_close_to_tell": 3}, "mean_difference": 0.0, "mean_absolute_difference_as_percent_of_the_mean_size": 0.0, "mean_absolute_difference_in_changes_between_members_as_percent_of_their_mean_size": null}, "LAK against r²SCAN": {"on_each_member's_sign": {"agree": 3, "disagree": 0}, "on_each_pair's_order": {"agree": 0, "disagree": 0, "too_close_to_tell": 3}, "mean_difference": 0.0, "mean_absolute_difference_as_percent_of_the_mean_size": 0.0, "mean_absolute_difference_in_changes_between_members_as_percent_of_their_mean_size": null}, "HSE06 against r²SCAN": {"on_each_member's_sign": {"agree": 2, "disagree": 0}, "on_each_pair's_order": {"agree": 0, "disagree": 0, "too_close_to_tell": 1}, "mean_difference": 0.0, "mean_absolute_difference_as_percent_of_the_mean_size": 0.0, "mean_absolute_difference_in_changes_between_members_as_percent_of_their_mean_size": null}}}, {"quantity": "the change in the gap between the host's band edges, at the undoped lattice, in eV", "methods_and_checks": ["Plane-wave PAW calculations in VASP 6.6.1 (our patched build) of ordered supercells with the undoped lattice, on r²SCAN's structures (with rVV10 in a layered host), with no spin–orbit coupling. Our own script unfolds their bands onto the host's. None of these functionals has the carriers' dynamical screening, which narrows a real doped crystal's gap, and only the hybrid has part of their exchange. The gap's narrowing by carriers missed our check: for Si in β-Ga₂O₃ and Zn in GaAs, HSE06 gave only about 12% of that inferred from measurements, and the meta-GGAs about 5%. It missed our check on the differences between one host's dopants. The array's shape matters. For 147 dopants in two shapes of cell, scaled to one concentration, r²SCAN's change of gap differed by a median of 0.012 eV (28% of it), and for one in ten by over 0.04 eV, or more than its own size. The edges are the host's own, at Γ and at L, and each is the mean of any states that the dopant splits, at one k-point of the cell. Its own states, a split-off one or another valley may lie further into the gap."], "members": [{"member": "0.781% of the Ge sites (3.4×10²⁰ cm⁻³)", "note": "In r²SCAN, TASK and LAK it has a moment. In r²SCAN and TASK the undoped host has a valley further into the gap than the edge that is followed.", "r²SCAN": 0.09, "TASK": 0.08, "LAK": 0.074}, {"member": "1.56% of the Ge sites (6.8×10²⁰ cm⁻³)", "note": "In HSE06, r²SCAN, TASK and LAK it has a moment. In HSE06, r²SCAN and TASK the undoped host has a valley further into the gap than the edge that is followed.", "HSE06": 0.142, "r²SCAN": 0.195, "TASK": 0.184, "LAK": 0.159}, {"member": "3.12% of the Ge sites (1.4×10²¹ cm⁻³)", "note": "In HSE06, r²SCAN, TASK and LAK it has a moment. In TASK a band edge isn't well defined. In HSE06, r²SCAN and TASK the undoped host has a valley further into the gap than the edge that is followed. In LAK it mixes so much with the band that its mass is rough.", "HSE06": 0.292, "r²SCAN": 0.363, "LAK": 0.3}], "agreement": {"margin": 0.01, "all methods": {"on_each_member's_sign": {"agree": 3, "disagree": 0}, "on_each_pair's_order": {"agree": 3, "disagree": 0}}, "LAK against r²SCAN": {"on_each_member's_sign": {"agree": 3, "disagree": 0}, "on_each_pair's_order": {"agree": 3, "disagree": 0}, "mean_difference": -0.0383, "mean_absolute_difference_as_percent_of_the_mean_size": 17.7, "mean_absolute_difference_in_changes_between_members_as_percent_of_their_mean_size": 17.2}, "TASK against r²SCAN": {"on_each_member's_sign": {"agree": 2, "disagree": 0}, "on_each_pair's_order": {"agree": 1, "disagree": 0}, "mean_difference": -0.0105, "mean_absolute_difference_as_percent_of_the_mean_size": 7.4, "mean_absolute_difference_in_changes_between_members_as_percent_of_their_mean_size": 1.0}, "HSE06 against r²SCAN": {"on_each_member's_sign": {"agree": 2, "disagree": 0}, "on_each_pair's_order": {"agree": 1, "disagree": 0}, "mean_difference": -0.062, "mean_absolute_difference_as_percent_of_the_mean_size": 22.2, "mean_absolute_difference_in_changes_between_members_as_percent_of_their_mean_size": 10.7}}}, {"quantity": "the change in the gap once the lattice is free, in eV", "methods_and_checks": ["Plane-wave PAW calculations in VASP 6.6.1 (our patched build) of ordered supercells with the undoped lattice, on r²SCAN's structures (with rVV10 in a layered host), with no spin–orbit coupling. Our own script unfolds their bands onto the host's. None of these functionals has the carriers' dynamical screening, which narrows a real doped crystal's gap, and only the hybrid has part of their exchange. The gap's narrowing by carriers missed our check: for Si in β-Ga₂O₃ and Zn in GaAs, HSE06 gave only about 12% of that inferred from measurements, and the meta-GGAs about 5%. It missed our check on the differences between one host's dopants. The array's shape matters. For 147 dopants in two shapes of cell, scaled to one concentration, r²SCAN's change of gap differed by a median of 0.012 eV (28% of it), and for one in ten by over 0.04 eV, or more than its own size. The edges are the host's own, at Γ and at L, and each is the mean of any states that the dopant splits, at one k-point of the cell. Its own states, a split-off one or another valley may lie further into the gap. To that is added the undoped host's change of gap, in r²SCAN, under the strain that would free the doped cell."], "members": [{"member": "0.781% of the Ge sites (3.4×10²⁰ cm⁻³)", "note": "In r²SCAN, TASK and LAK it has a moment. In r²SCAN and TASK the undoped host has a valley further into the gap than the edge that is followed.", "r²SCAN": 0.086, "TASK": 0.075, "LAK": 0.069}, {"member": "1.56% of the Ge sites (6.8×10²⁰ cm⁻³)", "note": "In HSE06, r²SCAN, TASK and LAK it has a moment. In HSE06, r²SCAN and TASK the undoped host has a valley further into the gap than the edge that is followed.", "HSE06": 0.132, "r²SCAN": 0.185, "TASK": 0.174, "LAK": 0.149}, {"member": "3.12% of the Ge sites (1.4×10²¹ cm⁻³)", "note": "In HSE06, r²SCAN, TASK and LAK it has a moment. In TASK a band edge isn't well defined. In HSE06, r²SCAN and TASK the undoped host has a valley further into the gap than the edge that is followed. In LAK it mixes so much with the band that its mass is rough.", "HSE06": 0.27, "r²SCAN": 0.342, "LAK": 0.279}], "agreement": {"margin": 0.01, "all methods": {"on_each_member's_sign": {"agree": 3, "disagree": 0}, "on_each_pair's_order": {"agree": 3, "disagree": 0}}, "LAK against r²SCAN": {"on_each_member's_sign": {"agree": 3, "disagree": 0}, "on_each_pair's_order": {"agree": 3, "disagree": 0}, "mean_difference": -0.0387, "mean_absolute_difference_as_percent_of_the_mean_size": 18.9, "mean_absolute_difference_in_changes_between_members_as_percent_of_their_mean_size": 18.0}, "TASK against r²SCAN": {"on_each_member's_sign": {"agree": 2, "disagree": 0}, "on_each_pair's_order": {"agree": 1, "disagree": 0}, "mean_difference": -0.011, "mean_absolute_difference_as_percent_of_the_mean_size": 8.1, "mean_absolute_difference_in_changes_between_members_as_percent_of_their_mean_size": 0.0}, "HSE06 against r²SCAN": {"on_each_member's_sign": {"agree": 2, "disagree": 0}, "on_each_pair's_order": {"agree": 1, "disagree": 0}, "mean_difference": -0.0625, "mean_absolute_difference_as_percent_of_the_mean_size": 23.7, "mean_absolute_difference_in_changes_between_members_as_percent_of_their_mean_size": 12.1}}}, {"quantity": "the Fermi level's depth into the valence band, in eV", "methods_and_checks": ["Plane-wave PAW calculations in VASP 6.6.1 (our patched build) of ordered supercells with the undoped lattice, on r²SCAN's structures (with rVV10 in a layered host), with no spin–orbit coupling. Our own script unfolds their bands onto the host's. The rise of the absorption edge, or of the Fermi level over the valence edge, missed our check: for 10 donors in oxides and GaN, HSE06's was always above the measured one, by a median of 0.24 eV, or 82%, and the meta-GGAs' by 0.23 to 0.29 eV. It had the right order in 39 of the 41 pairs of one lab's samples that differ by over 0.05 eV. Between two shapes of cell, for 120 donors and acceptors in r²SCAN, the dopant's effect on the Fermi level differed by a median of 0.006 eV (2% of its depth), and for one in ten by over 0.04 eV (9%). Its effect on the mass differed by under 4% of the mass for nine in ten."], "members": [{"member": "0.781% of the Ge sites (3.4×10²⁰ cm⁻³)", "note": "In r²SCAN, TASK and LAK it has a moment. In r²SCAN and TASK the undoped host has a valley further into the gap than the edge that is followed.", "r²SCAN": 0.177, "TASK": 0.194, "LAK": 0.175}, {"member": "1.56% of the Ge sites (6.8×10²⁰ cm⁻³)", "note": "In HSE06, r²SCAN, TASK and LAK it has a moment. In HSE06, r²SCAN and TASK the undoped host has a valley further into the gap than the edge that is followed.", "HSE06": 0.237, "r²SCAN": 0.225, "TASK": 0.249, "LAK": 0.23}, {"member": "3.12% of the Ge sites (1.4×10²¹ cm⁻³)", "note": "In HSE06, r²SCAN, TASK and LAK it has a moment. In TASK a band edge isn't well defined. In HSE06, r²SCAN and TASK the undoped host has a valley further into the gap than the edge that is followed. In LAK it mixes so much with the band that its mass is rough.", "HSE06": 0.279, "LAK": 0.282}], "agreement": {"margin": 0.03, "all methods": {"on_each_member's_sign": {"agree": 3, "disagree": 0}, "on_each_pair's_order": {"agree": 2, "disagree": 0}}, "r²SCAN against LAK": {"on_each_member's_sign": {"agree": 2, "disagree": 0}, "on_each_pair's_order": {"agree": 1, "disagree": 0}, "mean_difference": -0.0015, "mean_absolute_difference_as_percent_of_the_mean_size": 1.7, "mean_absolute_difference_in_changes_between_members_as_percent_of_their_mean_size": 12.7}, "TASK against LAK": {"on_each_member's_sign": {"agree": 2, "disagree": 0}, "on_each_pair's_order": {"agree": 1, "disagree": 0}, "mean_difference": 0.019, "mean_absolute_difference_as_percent_of_the_mean_size": 9.4, "mean_absolute_difference_in_changes_between_members_as_percent_of_their_mean_size": 0.0}, "HSE06 against LAK": {"on_each_member's_sign": {"agree": 2, "disagree": 0}, "on_each_pair's_order": {"agree": 1, "disagree": 0}, "mean_difference": 0.002, "mean_absolute_difference_as_percent_of_the_mean_size": 2.0, "mean_absolute_difference_in_changes_between_members_as_percent_of_their_mean_size": 19.2}}}, {"quantity": "the holes' optical mass, in free electron masses", "methods_and_checks": ["Plane-wave PAW calculations in VASP 6.6.1 (our patched build) of ordered supercells with the undoped lattice, on r²SCAN's structures (with rVV10 in a layered host), with no spin–orbit coupling. Our own script unfolds their bands onto the host's. The masses missed our check against measured plasma energies: for 10 pairs of host and dopant, HSE06's median error was 32%, and the meta-GGAs' 19 to 34%. In HSE06, Mo in In₂O₃ got no mass, and counts as a miss. P in Ge was within 1%, Sn in In₂O₃ about 10% too light, C in GaAs 45% too heavy, and Nb in SrTiO₃ 65% too light. Two labs' masses for Al in ZnO themselves differ by a factor of 1.8. Between two shapes of cell, for 120 donors and acceptors in r²SCAN, the dopant's effect on the Fermi level differed by a median of 0.006 eV (2% of its depth), and for one in ten by over 0.04 eV (9%). Its effect on the mass differed by under 4% of the mass for nine in ten."], "members": [{"member": "0.781% of the Ge sites (3.4×10²⁰ cm⁻³)", "note": "In r²SCAN, TASK and LAK it has a moment. In r²SCAN and TASK the undoped host has a valley further into the gap than the edge that is followed.", "r²SCAN": 0.301, "TASK": 0.284, "LAK": 0.314}, {"member": "1.56% of the Ge sites (6.8×10²⁰ cm⁻³)", "note": "In HSE06, r²SCAN, TASK and LAK it has a moment. In HSE06, r²SCAN and TASK the undoped host has a valley further into the gap than the edge that is followed.", "HSE06": 0.348, "r²SCAN": 0.36, "TASK": 0.339, "LAK": 0.37}, {"member": "3.12% of the Ge sites (1.4×10²¹ cm⁻³)", "note": "In HSE06, r²SCAN, TASK and LAK it has a moment. In TASK a band edge isn't well defined. In HSE06, r²SCAN and TASK the undoped host has a valley further into the gap than the edge that is followed. In LAK it mixes so much with the band that its mass is rough.", "HSE06": 0.463, "LAK": 0.482}], "agreement": {"margin": 0.04, "all methods": {"on_each_member's_sign": {"agree": 3, "disagree": 0}, "on_each_pair's_order": {"agree": 2, "disagree": 0}}, "r²SCAN against LAK": {"on_each_member's_sign": {"agree": 2, "disagree": 0}, "on_each_pair's_order": {"agree": 1, "disagree": 0}, "mean_difference": -0.0115, "mean_absolute_difference_as_percent_of_the_mean_size": 3.4, "mean_absolute_difference_in_changes_between_members_as_percent_of_their_mean_size": 5.4}, "TASK against LAK": {"on_each_member's_sign": {"agree": 2, "disagree": 0}, "on_each_pair's_order": {"agree": 1, "disagree": 0}, "mean_difference": -0.0305, "mean_absolute_difference_as_percent_of_the_mean_size": 8.9, "mean_absolute_difference_in_changes_between_members_as_percent_of_their_mean_size": 1.8}, "HSE06 against LAK": {"on_each_member's_sign": {"agree": 2, "disagree": 0}, "on_each_pair's_order": {"agree": 1, "disagree": 0}, "mean_difference": -0.0205, "mean_absolute_difference_as_percent_of_the_mean_size": 4.8, "mean_absolute_difference_in_changes_between_members_as_percent_of_their_mean_size": 2.7}}}, {"quantity": "the holes' optical mass over that of the undoped host's rigid bands with as many, less one, in %", "methods_and_checks": ["Plane-wave PAW calculations in VASP 6.6.1 (our patched build) of ordered supercells with the undoped lattice, on r²SCAN's structures (with rVV10 in a layered host), with no spin–orbit coupling. Our own script unfolds their bands onto the host's. Between two shapes of cell, for 120 donors and acceptors in r²SCAN, the dopant's effect on the Fermi level differed by a median of 0.006 eV (2% of its depth), and for one in ten by over 0.04 eV (9%). Its effect on the mass differed by under 4% of the mass for nine in ten."], "members": [{"member": "0.781% of the Ge sites (3.4×10²⁰ cm⁻³)", "note": "In r²SCAN, TASK and LAK it has a moment. In r²SCAN and TASK the undoped host has a valley further into the gap than the edge that is followed.", "r²SCAN": 16.0, "TASK": 17.0, "LAK": 15.0}, {"member": "1.56% of the Ge sites (6.8×10²⁰ cm⁻³)", "note": "In HSE06, r²SCAN, TASK and LAK it has a moment. In HSE06, r²SCAN and TASK the undoped host has a valley further into the gap than the edge that is followed.", "HSE06": 22.0, "r²SCAN": 28.0, "TASK": 29.0, "LAK": 27.0}, {"member": "3.12% of the Ge sites (1.4×10²¹ cm⁻³)", "note": "In HSE06, r²SCAN, TASK and LAK it has a moment. In TASK a band edge isn't well defined. In HSE06, r²SCAN and TASK the undoped host has a valley further into the gap than the edge that is followed. In LAK it mixes so much with the band that its mass is rough.", "HSE06": 48.0, "LAK": 49.0}], "agreement": {"margin": 8.0, "all methods": {"on_each_member's_sign": {"agree": 3, "disagree": 0}, "on_each_pair's_order": {"agree": 2, "disagree": 0}}, "r²SCAN against LAK": {"on_each_member's_sign": {"agree": 2, "disagree": 0}, "on_each_pair's_order": {"agree": 1, "disagree": 0}, "mean_difference": 1.0, "mean_absolute_difference_as_percent_of_the_mean_size": 4.8, "mean_absolute_difference_in_changes_between_members_as_percent_of_their_mean_size": 0.0}, "TASK against LAK": {"on_each_member's_sign": {"agree": 2, "disagree": 0}, "on_each_pair's_order": {"agree": 1, "disagree": 0}, "mean_difference": 2.0, "mean_absolute_difference_as_percent_of_the_mean_size": 9.5, "mean_absolute_difference_in_changes_between_members_as_percent_of_their_mean_size": 0.0}, "HSE06 against LAK": {"on_each_member's_sign": {"agree": 2, "disagree": 0}, "on_each_pair's_order": {"agree": 1, "disagree": 0}, "mean_difference": -3.0, "mean_absolute_difference_as_percent_of_the_mean_size": 7.9, "mean_absolute_difference_in_changes_between_members_as_percent_of_their_mean_size": 18.2}}}, {"quantity": "the lattice's mean linear strain over the dopants' density, in Å³", "methods_and_checks": ["r²SCAN in VASP 6.6.1 (our patched build): the stress of an ordered supercell, relaxed at the undoped lattice, over the host's stiffness. Against measured lattices, for 17 dopants in Si, Ge, diamond, GaAs, GaSb and two oxides, the median error in the strain over the dopants' density was 0.25 Å³, or 9%, with every sign right, which passed our check. In those oxides, Nb's in SrTiO₃ was 1% too large, and Sn's in In₂O₃ 37% too small. It has no layered host."], "members": [{"member": "0.781% of the Ge sites (3.4×10²⁰ cm⁻³)", "note": "In r²SCAN, TASK and LAK it has a moment. In r²SCAN and TASK the undoped host has a valley further into the gap than the edge that is followed.", "r²SCAN": 1.37}, {"member": "1.56% of the Ge sites (6.8×10²⁰ cm⁻³)", "note": "In HSE06, r²SCAN, TASK and LAK it has a moment. In HSE06, r²SCAN and TASK the undoped host has a valley further into the gap than the edge that is followed.", "r²SCAN": 1.45}, {"member": "3.12% of the Ge sites (1.4×10²¹ cm⁻³)", "note": "In HSE06, r²SCAN, TASK and LAK it has a moment. In TASK a band edge isn't well defined. In HSE06, r²SCAN and TASK the undoped host has a valley further into the gap than the edge that is followed. In LAK it mixes so much with the band that its mass is rough.", "r²SCAN": 1.52}]}]}